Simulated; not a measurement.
{"formula": "V3Rh2Pt", "space_group": "Imma", "property": "magnetic ordering temperature, exchange couplings and magnons", "method": {"name": "r²SCAN linear response, with a classical Monte Carlo", "program": "The DFT code and UppASD 6.0.2"}, "notes": ["The spins are turned slightly, with all the electrons free to relax, and the energy is mapped on E = −Σ J e·e over pairs of unit vectors, so a positive J favours parallel spins.", "The response is on a k-mesh of 675 points, with 132 empty bands and a smearing of 0.1 eV.", "The model leaves out anisotropy, which can hold a collinear order against a small gain.", "The Curie–Weiss temperature is much rougher than an ordering temperature, and can have the wrong sign where couplings compete.", "A coupling's neighbours are the number of such pairs that an atom of its first site has, on average.", "An element's sites are numbered as they come in the structure.", "The values leave out spin–orbit coupling.", "The remaining notes are on the crystal's structure and ground state.", "r²SCAN can give a metal moments that are too large, or that the real one lacks, and can choose the wrong order."], "caution": "Some of these results are doubtful; see the notes after them.", "values": {"curie_temperature_K": null, "mean_field_temperature_K": null, "curie_weiss_temperature_K": -255, "model_keeps_the_order": false, "magnon_bandwidth_meV": null, "mean_spins_with_what_they_induce_μB": {"V1": 0.61, "V2": 0.9}, "chief_couplings": [{"pair": "V1–V2", "distance_Å": 2.71, "neighbours": 2, "spins": "opposed", "J_meV": -8.2}, {"pair": "V1–V2", "distance_Å": 2.71, "neighbours": 2, "spins": "parallel", "J_meV": -4.2}, {"pair": "V1–V2", "distance_Å": 3.86, "neighbours": 1, "spins": "opposed", "J_meV": -2.9}, {"pair": "V1–V2", "distance_Å": 3.86, "neighbours": 1, "spins": "parallel", "J_meV": -2.1}, {"pair": "V1–V2", "distance_Å": 5.45, "neighbours": 4, "spins": "half opposed", "J_meV": -5.2}, {"pair": "V2–V2", "distance_Å": 2.75, "neighbours": 2, "spins": "opposed", "J_meV": -10.4}, {"pair": "V2–V2", "distance_Å": 3.59, "neighbours": 0.5, "spins": "parallel", "J_meV": -5.0}, {"pair": "V2–V2", "distance_Å": 3.59, "neighbours": 0.5, "spins": "parallel", "J_meV": -2.3}, {"pair": "V2–V2", "distance_Å": 3.81, "neighbours": 1, "spins": "opposed", "J_meV": -2.8}, {"pair": "V2–V2", "distance_Å": 3.82, "neighbours": 0.5, "spins": "parallel", "J_meV": -1.3}, {"pair": "V2–V2", "distance_Å": 3.82, "neighbours": 0.5, "spins": "parallel", "J_meV": -0.7}, {"pair": "V2–V2", "distance_Å": 3.85, "neighbours": 1, "spins": "parallel", "J_meV": -7.7}, {"pair": "V2–V2", "distance_Å": 3.85, "neighbours": 1, "spins": "parallel", "J_meV": -5.8}, {"pair": "V2–V2", "distance_Å": 5.42, "neighbours": 2, "spins": "opposed", "J_meV": -9.8}, {"pair": "V2–V2", "distance_Å": 5.42, "neighbours": 2, "spins": "parallel", "J_meV": 1.1}, {"pair": "V2–V2", "distance_Å": 8.16, "neighbours": 2, "spins": "parallel", "J_meV": 5.4}, {"pair": "V2–V2", "distance_Å": 8.16, "neighbours": 2, "spins": "parallel", "J_meV": 2.1}, {"pair": "V1–V1", "distance_Å": 3.71, "neighbours": 2, "spins": "parallel", "J_meV": -1.0}]}, "structure": {"cell": {"a": 3.853, "b": 7.414, "c": 11.525}, "sites": [["V", "4a", 0, 0, 0], ["V", "8h", 0, 0.0078, 0.335], ["Rh", "4e", 0, 0.25, 0.1657], ["Rh", "4e", 0, 0.25, 0.5013], ["Pt", "4e", 0, 0.25, 0.8333]], "relaxed_in": "r²SCAN", "starting_structure": "a calculated one from the Alexandria database"}, "ground_state": {"method": "r²SCAN", "program": "dft", "energy_above_hull_meV_per_atom": 26, "magnetic_order": "ferrimagnetic", "kind_of_order_is_decided_in_this_method": false}, "notes_on_the_results": {"notes": ["In this calculation it is a metal.", "All of one atom's couplings add up to: V1 +12.0, V2 +52.5 meV. In such a sum each counts as positive where it favours this order. The model fades them out between 7 and 14 Å, and each sum is of the faded ones, though the chief couplings are given whole. Couplings that aren't listed change these sums markedly. Pairs that the crystal's symmetry relates have different couplings in this order, which no Heisenberg model on a rigid lattice would give. The couplings are therefore averaged, and then add up to: V1 −1.42, V2 +45.8 meV. In the model, parallel spins lie 49 meV per spin above this order, with the structure held.", "Cooled in UppASD, the model ends in a spiral or canted state, 6.6 meV per spin below this order. That gain is 30.5% of the cooled state's energy. In that state the V2–V2 pairs at 3.85 Å that are parallel in this order have a mean cosine of −0.90, and the V1–V2 pairs at 5.45 Å that are parallel in this order have a mean cosine of −0.90. That is for the averaged couplings. With those that were calculated, a small turn lowers this order's energy markedly, so a canted state or another order may lie lower.", "In a classical Monte Carlo (UppASD) the cooled state orders at 100 K, against 180 K in mean field. Since that state isn't the collinear order that was calculated, neither of its temperatures is given as a value. Couplings from small turns may not hold so far from the calculated order, so they suggest only that turning some spins would lower it. Moments this small change their size as they turn, which the model leaves out, so the temperatures may be wrong by a factor of two or more. In a ferrimagnet the Curie–Weiss temperature describes only the susceptibility far above the transition, and says little about the transition itself.", "The remaining notes are on the crystal's structure and ground state.", "The magnetic order is undecided, since the lowest states are too close to rank with confidence."]}, "run_times": {"this_property": ["r²SCAN single point (12 atoms, 96 k-points, spin-polarised, light settings): 19 s on 4 vCPUs (AMD EPYC).", "r²SCAN single point with exchange couplings (12 atoms, 675 k-points, spin-polarised): 1.9 h on 16 vCPUs (AMD EPYC).", "UppASD, classical Heisenberg Monte Carlo temperature scan with the model's ground state (6 spins and 1,222 couplings per cell, supercells of some thousands of spins): 1.9 min on 16 vCPUs (AMD EPYC).", "Together these used 31 vCPU-hours."]}}